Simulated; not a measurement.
{"formula": "C12H24S4", "space_group": "P2_1", "property": "spin–orbit splittings at the band edges", "method": {"name": "r²SCAN with spin–orbit coupling", "program": "dft", "known_error": "In our tests on 11 semiconductors with no atom heavier than tellurium, r²SCAN's split-off energies were typically 5% under the measured ones (in Carrier and Wei, arXiv:cond-mat/0403409), while its gaps are usually too narrow, and its spin splittings have had only one test against measurement (Sakano et al., arXiv:1205.3005)."}, "notes": ["The bands, and so the gap, were made self-consistent with spin–orbit coupling, with no atom moved.", "Coordinates of k are in the reciprocal axes of the conventional cell.", "The remaining notes are on the crystal's structure and ground state.", "In a crystal of molecules, the gap in r²SCAN+rVV10 was typically 35 to 45% narrower than by G₀W₀ in our tests."], "structure": {"cell": {"a": 5.362, "b": 7.917, "c": 17.527, "beta": 96.63}, "sites": [["C", "2a", -0.0042, 0, 0.1895], ["C", "2a", 0.0384, 0.5124, 0.6189], ["C", "2a", 0.0321, 0.8062, 0.0808], ["C", "2a", 0.0599, 0.6638, 0.6729], ["C", "2a", 0.1719, 0.9354, 0.1338], ["C", "2a", 0.206, 0.0135, 0.4343], ["C", "2a", 0.2629, 0.6601, 0.4226], ["C", "2a", 0.3903, 0.4697, 0.1154], ["C", "2a", 0.387, 0.9186, 0.8271], ["C", "2a", 0.4568, 0.5393, 0.3109], ["C", "2a", 0.4586, 0.6858, 0.3673], ["C", "2a", 0.4601, 0.6163, 0.0662], ["H", "2a", -0.0351, 0.7034, 0.1146], ["H", "2a", 0.0159, 0.7812, 0.6414], ["H", "2a", 0.0563, 0.3959, 0.6527], ["H", "2a", 0.0657, 0.395, 0.7767], ["H", "2a", 0.0761, 0.6447, 0.3909], ["H", "2a", 0.1322, 0.3654, 0.9511], ["H", "2a", 0.1711, 0.5575, 0.8421], ["H", "2a", 0.1965, 0.5134, 0.5845], ["H", "2a", 0.2352, 0.0398, 0.0998], ["H", "2a", 0.2067, 0.1186, 0.4748], ["H", "2a", 0.2516, 0.6754, 0.7013], ["H", "2a", 0.2185, 0.9008, 0.8558], ["H", "2a", 0.2307, 0.5014, 0.1464], ["H", "2a", 0.2739, 0.53, 0.2765], ["H", "2a", 0.3032, 0.5449, 0.4563], ["H", "2a", 0.3326, 0.3606, 0.0791], ["H", "2a", 0.3375, 0.8787, 0.1664], ["H", "2a", 0.3652, 0.0324, 0.4015], ["H", "2a", 0.3559, 0.1989, 0.5998], ["H", "2a", 0.4105, 0.0731, 0.9737], ["H", "2a", 0.4222, 0.8034, 0.335], ["H", "2a", 0.4241, 0.7994, 0.7994], ["H", "2a", 0.443, 0.2127, 0.8971], ["H", "2a", 0.4941, 0.4199, 0.3416], ["S", "2a", 0.1524, 0.156, 0.2537], ["S", "2a", 0.2034, 0.7176, 0.0073], ["S", "2a", 0.2576, 0.8266, 0.4938], ["S", "2a", 0.302, 0.0741, 0.7522]], "relaxed_in": "r²SCAN+rVV10", "starting_structure": "a measured one from the Crystallography Open Database"}, "values": {"r²SCAN_gap_without_the_coupling_eV": 4.46, "r²SCAN_gap_with_the_coupling_eV": 4.46, "valence_top_at": "near k = (0.42, 0.42, −0.08)", "conduction_bottom_at": "zone-boundary point k = (0.5, 0.5, −0.5)", "valence_spin_splitting_meV": 1, "conduction_spin_splitting_meV": 0}, "ground_state": {"method": "r²SCAN+rVV10", "program": "dft", "energy_above_hull_meV_per_atom": 67, "magnetic_order": "none"}, "notes_on_the_results": {"notes": ["Without the coupling, neither edge is a threefold level that lies clear of the other bands, so no split-off energy is given.", "Spins at the valence edge: the band's two branches lie within 1 meV of each other. At the zone-boundary point k = (0.5, 0.5, 0) the level is fourfold, or nearly, so no one linear coefficient describes it.", "Spins at the conduction edge: the band's two branches lie within 1 meV of each other. At the zone-boundary point k = (0.5, 0.5, −0.5) the level is fourfold, or nearly, so no one linear coefficient describes it.", "The remaining notes are on the crystal's structure and ground state.", "Its volume ends 7% smaller than in the measured structure from which it began. The calculation leaves out thermal and zero-point expansion."]}, "run_times": {"this_property": ["r²SCAN single point, 2 runs (80 atoms): 13 s (12 k-points) and 42 s (56 k-points) on 16 vCPUs (Intel Xeon).", "r²SCAN single point with band energies, 3 runs (80 atoms, 12 k-points): from 57 s (bands at 44 k-points) to 69 s (bands at 45 k-points) on 16 vCPUs (Intel Xeon), summing to 3.1 min.", "r²SCAN+SOC single point with band energies (80 atoms, 12 k-points, with a search for the band edges over many further k-points): 8.2 min on 16 vCPUs (AMD EPYC).", "Together these used 3.3 vCPU-hours."]}}